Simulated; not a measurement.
{"formula": "TcCl2F5", "space_group": "P-1", "property": "Bader charges", "method": {"name": "r²SCAN+rVV10, with Bader's analysis of the density", "program": "our DFT code", "known_error": "In our tests on over 100 crystals, our DFT code's and VASP's mean charges of an element differed by 0.01 e in the median, and by about 0.3 e at most, in perchlorates, where our DFT code's match a calculation with all the electrons."}, "notes": ["Sites are numbered by element in the order of the structure's list, and are given only where an element's atoms differ by 0.05 e or more.", "A Bader charge is not an oxidation state: in a salt it's usually smaller, and in an alloy it also counts how the atoms share the space.", "Our own script averages the atoms' charges, and gives any maximum of the density on a bond between two like atoms of a non-metal or metalloid to those atoms.", "The remaining notes are on the crystal's structure and ground state.", "Without a U, the gap in r²SCAN+rVV10 of a compound with moments on an open d shell can be several times too narrow.", "r²SCAN+rVV10 can choose the wrong magnetic order, or give one to a crystal that really has none."], "caution": "The crystal's structure or ground state is in some doubt; see the notes after the results.", "values": {"mean_charges_e": {"Tc": 2.68, "Cl": 0.07, "F": -0.56}, "charges_of_unlike_sites_e": {"F1": -0.64, "F2": -0.55, "F3": -0.53}, "mean_basin_volumes_Å3": {"Tc": 9.5, "Cl": 27.7, "F": 15.4}}, "structure": {"cell": {"a": 3.952, "b": 6.223, "c": 6.892, "alpha": 81.24, "beta": 71.49, "gamma": 69.01}, "sites": [["Tc", "1a", 0, 0, 0], ["Cl", "2i", 0.3382, 0.4644, 0.6347], ["F", "1d", 0.5, 0, 0], ["F", "2i", 0.1482, 0.6833, 0.0351], ["F", "2i", 0.1679, 0.9742, 0.7209]], "relaxed_in": "r²SCAN+rVV10", "starting_structure": "a calculated one from the Alexandria database"}, "ground_state": {"method": "r²SCAN+rVV10", "program": "our DFT code", "energy_above_hull_meV_per_atom": 31, "magnetic_order": "antiferromagnetic"}, "notes_on_the_results": {"notes": ["The basins leave out 5% of the cell, where the density is under 0.001 electrons per bohr³.", "The remaining notes are on the crystal's structure and ground state.", "Started from a learned potential's guess instead, DFT relaxes the crystal into another form, with space group P-1 and 18.49 Å³ per atom, which is 5 meV per atom lower."]}, "run_times": {"this_property": ["Our DFT code, r²SCAN+rVV10 single point with Bader charges (16 atoms, 150 k-points, spin-polarised): 47 s on 16 vCPUs (Intel Xeon)."]}}